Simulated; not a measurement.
{"formula": "Pb3O2(SO4)", "space_group": "Cmcm", "property": "orbital make-up of the electronic states", "method": {"name": "r²SCAN+rVV10, with Löwdin's projections of the states", "program": "our DFT code", "known_error": "In our tests on 61 crystals, our DFT code and VASP agreed within 0.05 eV on a centre and 1 point on a share nine times in ten, but another choice of orbitals often changes a share by 10 to 60% of itself, and typically moves a centre by 0.1 eV, or by 0.3 for an early metal's d and 0.7 for a metal's p."}, "notes": ["Our DFT code projects the states on free atoms' orbitals, made orthogonal by Löwdin's method, and our own script averages over energy, so counts and shares are approximate.", "A shell's centre is the mean energy of the middle 80% of its filled states, over all its element's atoms, and its marks are the means around their 10% and 90% points. Its count includes its share of the bonds, so a formally empty shell has one too.", "What a shell has below the lowest energy that is counted, as in the 2s bands of N, O and F, is left out, so its count can be short.", "Energies are from the valence-band top, and states are counted down to −12 eV, or −17 for Pb 6s. A shell may have gaps between its marks, so its centre is a mean and needn't be a level. Weight in a distant band can pull a mark far out, and the centre too.", "The shares of the highest filled and the lowest empty state are means over any states that are degenerate with them. Those within 0.3 eV can differ, since a flatter band nearby can outweigh that state.", "The rest of the states lies in shells that aren't named, such as most elements' outer s, or in no orbital, as between the atoms.", "These states are calculated without spin–orbit coupling, which would split Pb 6p.", "The remaining notes are on the crystal's structure and ground state.", "The gap in r²SCAN+rVV10 is typically 20 to 30% too narrow, by our tests.", "With spin–orbit coupling a gap in r²SCAN+rVV10 is usually too narrow, so it needn't be nearer the real one than the gap without."], "caution": "The crystal's structure or ground state is in some doubt; see the notes after the results.", "structure": {"cell": {"a": 10.247, "b": 11.634, "c": 5.872}, "sites": [["Pb", "4c", 0, 0.1067, 0.25], ["Pb", "8g", 0.2439, 0.3949, 0.25], ["S", "4c", 0, 0.6363, 0.25], ["O", "8e", 0.1418, 0, 0], ["O", "8f", 0, 0.2922, 0.5434], ["O", "8g", 0.1197, 0.5635, 0.25]], "relaxed_in": "r²SCAN+rVV10", "starting_structure": "a calculated one from the Materials Project"}, "values": {"filled_shells": {"Pb 6s": {"electrons_per_atom": 1.8, "centre_eV": -5.71, "lower_mark_eV": -8.5, "upper_mark_eV": -0.9}, "Pb 6p": {"electrons_per_atom": 1.0, "centre_eV": -2.97, "lower_mark_eV": -6.9, "upper_mark_eV": -0.9}, "S 3p": {"electrons_per_atom": 1.2, "centre_eV": -7.06, "lower_mark_eV": -8.5, "upper_mark_eV": -4.9}, "O 2p": {"electrons_per_atom": 4.9, "centre_eV": -3.33, "lower_mark_eV": -7.5, "upper_mark_eV": -1.2}}, "shares_within_0.3_eV_of_the_valence_band_top_percent": {"O 2p": 62, "Pb 6s": 24, "Pb 6p": 10, "the rest": 3}, "shares_within_0.3_eV_of_the_conduction_band_bottom_percent": {"Pb 6p": 78, "O 2p": 5, "Pb 6s": 3, "S 3p": 1, "the rest": 13}, "shares_of_the_highest_filled_state_percent": {"O 2p": 63, "Pb 6s": 26, "Pb 6p": 8, "the rest": 3}, "shares_of_the_lowest_empty_state_percent": {"Pb 6p": 81, "Pb 6s": 4, "O 2p": 2, "the rest": 13}}, "ground_state": {"method": "r²SCAN+rVV10", "program": "our DFT code", "energy_above_hull_meV_per_atom": 49, "magnetic_order": "none"}, "notes_on_the_results": {"notes": ["The remaining notes are on the crystal's structure and ground state.", "Another structure of this formula, a measured one (COD 8103588) in space group P2_1/m, lies 44 meV per atom below the crystal."]}, "run_times": {"this_property": ["Our DFT code, r²SCAN+rVV10 single point with density of states (20 atoms, 80 k-points, 640-point k-mesh for the density of states): 36 s on 16 vCPUs (AMD EPYC)."]}}